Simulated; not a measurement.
{"formula": "KSb", "space_group": "P2_1/c", "property": "point defect", "of": {"defect": "interstitial H"}, "method": {"name": "HSE06 supercell at one k-point, with the atoms held where r²SCAN+rVV10 left them after a search in PBEsol, and corrected for its size", "program": "VASP 6.6.1, with our DFT code for the band gap and the permittivities, and pydefect 0.10.1 for the correction", "known_error": "Hydrogen's levels were 0.09 eV from measured ones on average in eight semiconductors."}, "notes": ["Charges from +1 to −1 were calculated, in a supercell of 48 atoms whose images lie 10.0 Å apart. There, at one mean-value k-point, away from Γ, VASP relaxed 13 defect structures with PBEsol, and then, with r²SCAN+rVV10, the best at each charge that the defect held. A relaxation stops, often at its first step in the second functional, once it is predicted to gain under 4 meV more in the first or 8 meV in the second, and that gain is counted. One that runs out of steps may have up to 50 meV left. The size correction (after Kumagai and Oba) uses a static permittivity of 8.4 to 12.5 by axis.", "Only its likeliest places were calculated, so a lower one may have been missed. Only the nearest neighbours are listed, so longer bonds may be left out.", "The remaining notes are on the crystal's structure and ground state.", "Without spin–orbit coupling, a narrow gap in r²SCAN+rVV10 of a compound of Sb, Te, Hg or Tl can be too wide as well as too narrow."], "caution": "The crystal's structure or ground state is in some doubt; see the notes after the results.", "structure": {"cell": {"a": 7.149, "b": 6.932, "c": 13.352, "beta": 115.02}, "sites": [["K", "4e", 0.2205, 0.0992, 0.3313], ["K", "4e", 0.2403, 0.6675, 0.5325], ["Sb", "4e", 0.3175, 0.1677, 0.6217], ["Sb", "4e", 0.3207, 0.5995, 0.2869]], "relaxed_in": "r²SCAN+rVV10", "starting_structure": "a measured one from the Crystallography Open Database"}, "values": {"host_band_gap_eV": 1.23, "stable_charges": [1, -1], "transition_levels": [{"charges": "+1/-1", "above_valence_band_eV": 0.83, "below_conduction_band_eV": 0.4}]}, "ground_state": {"method": "r²SCAN+rVV10", "program": "our DFT code", "energy_above_hull_meV_per_atom": 0, "magnetic_order": "none"}, "notes_on_the_results": {"notes": ["VASP then ran HSE06 on three of the defect's structures and on the perfect cell, with the atoms held. Those are the states that were stable in r²SCAN or might become so, and the hybrid hasn't tested any other charge. The valence-band top is the perfect cell's highest level, moved by r²SCAN's step from its k-point to the true top, and the gap of 1.2 eV is HSE06's by our DFT code. These values leave out spin–orbit coupling, which narrows the ground state's gap by 0.03 eV.", "As the Fermi level rises through the gap, the defect's charge goes from +1 to −1. (+1/−1) lies 0.83 eV above the valence-band top and 0.40 eV below the conduction-band bottom. It takes more than one electron at once (negative U), and there the charge 0 lies 0.19 eV higher.", "Counting from the valence-band top, the study from r²SCAN+rVV10's energies, in the same gap, has (+1/−1) at 0.72 eV.", "At a charge of +1, it has 1 Sb at 1.77 Å. At a charge of −1, it has 1 Sb at 1.91 Å.", "The remaining notes are on the crystal's structure and ground state.", "Learned potentials relaxed some other structures of this formula and put them higher, and DFT didn't calculate them, so one may still be lower."]}, "run_times": {"this_property": ["Our DFT code, r²SCAN single point (16 atoms, 18 k-points): 23 s on 4 vCPUs (Intel Xeon).", "Our DFT code, r²SCAN single point (16 atoms, 72 k-points): 11 s on 16 vCPUs (AMD EPYC).", "Our DFT code, r²SCAN single point with band energies, 3 runs (16 atoms, 48 k-points): from 7 s (bands at 33 k-points) to 18 s (bands at 91 k-points) on 16 vCPUs (AMD EPYC), summing to 34 s.", "Our DFT code, HSE06 single point with band energies (16 atoms, 24 k-points, bands at 4 k-points): 3.6 min on 32 vCPUs (AMD EPYC).", "Our DFT code, r²SCAN single point with band energies (16 atoms, 36 k-points, bands at 4 k-points): 18 s on 4 vCPUs (AMD EPYC).", "Our DFT code, r²SCAN DFPT Γ-point phonons, permittivity and Born charges with their ground state (16 atoms, 48 k-points, further k-points of its own for the field's response): 3.0 min on 16 vCPUs (AMD EPYC).", "pydefect, finite-size charge corrections, 15 runs: 2 to 4 s each on 4 vCPUs (AMD EPYC), summing to 37 s.", "Its runs, timed or not, include those on the perfect crystal, and the semilocal search for the defect's structures."]}}